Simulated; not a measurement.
{"formula": "K2PbBi2", "space_group": "C2/m", "property": "relaxed structure and formation energy", "method": {"name": "r²SCAN+rVV10", "program": "dft"}, "notes": ["A learned potential took the relaxation's first steps, and DFT finished it. No distortion of lower symmetry was looked for, except any that an order of spins or orbitals brings, so the crystal may be unstable against one.", "The values with spin–orbit coupling rest on a further run, with no atom moved. All the others leave it out. The states at the Fermi level that it has with the coupling are averaged over about 0.1 eV.", "The hull is built from a list of measured and predicted phases of these elements, in the same method. Most of those were relaxed by a learned potential and then loosely by DFT, which in a few left the potential's cell as it was.", "Without spin–orbit coupling, which lowers free atoms of Tl, Pb, Bi and Po, the cohesive energy is too high.", "A label such as K1 counts that element's sites, in the structure's order.", "The formation energy is relative to bcc K, fcc Pb and rhombohedral Bi.", "Our list of phases has no other structure of this formula, so none was compared.", "Without spin–orbit coupling, the gap in r²SCAN+rVV10 of a compound of Pb, Bi or Po can be far wider than the real one, as it is in PbTe and Bi₂Te₃.", "With spin–orbit coupling a gap in r²SCAN+rVV10 is usually too narrow, so it needn't be nearer the real one than the gap without."], "caution": "Some of these results are doubtful; see the notes after them.", "values": {"formation_energy_eV_per_atom": -0.396, "energy_above_hull_meV_per_atom": 14, "cohesive_energy_eV_per_atom": 2.4, "band_gap_eV": 0.12, "gap_is_direct": false, "least_direct_gap_eV": 0.27, "density_g_per_cm3": 6.18, "volume_Å3_per_atom": 37.77, "magnetic_order": "none", "formation_energy_with_spin_orbit_eV_per_atom": -0.403, "band_gap_with_spin_orbit_eV": 0.0, "states_at_fermi_level_with_spin_orbit_per_eV_per_atom": 0.09, "dimensions_of_bonding": 3, "is_polar": false, "nearest_neighbours_Å": {"Bi–Bi": 3.07, "Pb–Bi": 3.11, "K–Bi": 3.58}, "neighbours": {"K1": "7 Bi at 3.67 to 4.28 Å, 4 Pb (1 at 3.76, 2 at 3.89 and 1 at 3.94 Å) and 3 K (1 at 4.02, 1 at 4.14 and 1 at 4.32 Å)", "K2": "6 Bi at 3.58 to 3.92 Å, 5 K at 3.89 to 4.57 Å and 2 Pb at 3.97 Å", "Pb": "4 Bi (2 at 3.11 and 2 at 3.35 Å) and 6 K at 3.76 to 3.97 Å", "Bi1": "3 Pb (1 at 3.11 and 2 at 3.35 Å), 1 Bi at 3.11 Å and 6 K at 3.58 to 4.28 Å", "Bi2": "1 Bi at 3.07 Å, 1 Pb at 3.11 Å (Bi–Bi–Pb 101°) and 7 K at 3.64 to 3.92 Å"}, "lowest_mixture_of_other_formulas": [{"formula": "KPbBi", "space_group": "Pnma", "share_of_atoms": 0.6, "formation_energy_eV_per_atom": -0.365, "structure_is_from": "OQMD"}, {"formula": "KBi", "space_group": "P2_1/c", "share_of_atoms": 0.4, "formation_energy_eV_per_atom": -0.477, "structure_is_from": "the Materials Project"}], "energy_above_that_mixture_meV_per_atom": 14}, "structure": {"cell": {"a": 12.76, "b": 5.722, "c": 11.538, "beta": 116.26}, "sites": [["K", "4i", 0.0025, 0, 0.1753], ["K", "4i", 0.1695, 0, 0.593], ["Pb", "4i", 0.2871, 0, 0.1513], ["Bi", "4i", 0.3643, 0, 0.9311], ["Bi", "4i", 0.4677, 0, 0.6131]], "relaxed_in": "r²SCAN+rVV10", "before_relaxation": {"source": "a calculated one from the Alexandria database", "space_group": "C2/m", "cell": {"a": 13.135, "b": 5.751, "c": 11.869, "beta": 117.06}, "sites": [["K", "4i", 0.0038, 0, 0.1787], ["K", "4i", 0.1706, 0, 0.593], ["Pb", "4i", 0.2857, 0, 0.1457], ["Bi", "4i", 0.3651, 0, 0.9307], ["Bi", "4i", 0.4714, 0, 0.6133]]}}, "notes_on_the_results": {"notes": ["With a gap as narrow as this crystal's, r²SCAN+rVV10 can put the wrong valley lowest, as it does in Ge.", "The relaxed crystal is itself among the listed phases, one from Alexandria.", "No moments survive from a start with parallel spins.", "The band gap is indirect, from the zone-boundary point k = (1, 0, 0) to a point near k = (0.62, 0.34, −0.56). The least direct gap lies at a point near k = (0.54, 0.45, −0.51). Here k is in the reciprocal axes of the conventional cell.", "With spin–orbit coupling it has no gap, as the valence and conduction bands overlap by at least 0.10 eV."], "on_the_method": {"known_error": "On compounds with a large volume per atom in our tests, it missed measured formation enthalpies by 0.06 eV per atom and volumes by 1.7% on average. Its competing phases and elements may have used any of our builds. Put on one zero, their energies agreed within 0.13 meV per atom in nine of ten, but about one magnetic run in fifty ended in another state."}}, "run_times": {"relaxation_and_ground_state": ["The learned potential PET-MAD, first guess at the structure, which DFT may not use (10 atoms): 10 s on 4 vCPUs (Intel Xeon).", "r²SCAN+rVV10 single point, 3 runs (10 atoms): from 10 s (50 k-points, light settings) to 24 s (30 k-points, spin-polarised) on 4 vCPUs (Intel Xeon), summing to 47 s.", "r²SCAN+rVV10 single point (10 atoms, 50 k-points, spin-polarised, light settings): 6 s on 16 vCPUs (Intel Xeon).", "r²SCAN+rVV10 relaxation, 2 runs (10 atoms): 9 s (120 k-points, 2 steps) and 26 s (64 k-points, 9 steps) on 16 vCPUs (Intel Xeon).", "r²SCAN+rVV10 single point with band energies, 3 runs (10 atoms, 64 k-points): from 9 s (bands at 27 k-points) to 11 s (bands at 80 k-points) on 16 vCPUs (Intel Xeon), summing to 30 s.", "r²SCAN+rVV10 single point with band energies (10 atoms, 64 k-points, bands at 10 k-points): 16 s on 4 vCPUs (Intel Xeon).", "r²SCAN+rVV10+SOC single point with band energies (10 atoms, 50 k-points, bands at 13 k-points): 11 s on 16 vCPUs (Intel Xeon).", "r²SCAN+rVV10+SOC single point with density of states (10 atoms, 64 k-points, 512-point k-mesh for the density of states): 39 s on 16 vCPUs (Intel Xeon).", "Together these used 37 vCPU-minutes."]}}